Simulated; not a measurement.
{"formula": "SrCuZn(PO4)2", "space_group": "P-1", "property": "band gap and magnetic moments under pressure", "method": {"name": "r²SCAN, from cells of slightly less and more volume with the shape and atoms relaxed, at 0 K", "program": "dft", "known_error": "In our tests of r²SCAN on nine mostly stiff crystals without moments, the gap's dE/d ln V was on average 1.0 eV from the measured one and its dE/dP 7 meV per GPa, though a soft crystal's error per GPa can be many times that, and those tests say nothing of a magnet's slopes."}, "notes": ["The remaining notes are on the crystal's structure and ground state.", "r²SCAN can choose the wrong magnetic order, or give one to a crystal that really has none."], "caution": "Some of these results are doubtful; see the notes after them.", "structure": {"cell": {"a": 5.56, "b": 6.684, "c": 9.126, "alpha": 109.11, "beta": 102.11, "gamma": 99.53}, "sites": [["Sr", "2i", 0.2443, 0.2004, 0.4402], ["Cu", "2i", 0.1368, 0.8496, 0.0446], ["Zn", "2i", 0.4988, 0.405, 0.1408], ["P", "2i", 0.1045, 0.5758, 0.2603], ["P", "2i", 0.3413, 0.0248, 0.7981], ["O", "2i", 0.1209, 0.9307, 0.8552], ["O", "2i", 0.1261, 0.4069, 0.0998], ["O", "2i", 0.1499, 0.8013, 0.2476], ["O", "2i", 0.1569, 0.481, 0.7095], ["O", "2i", 0.2436, 0.9877, 0.6214], ["O", "2i", 0.318, 0.5635, 0.3911], ["O", "2i", 0.4439, 0.0984, 0.1762], ["O", "2i", 0.4609, 0.2707, 0.9054]], "relaxed_in": "r²SCAN", "starting_structure": "a calculated one from the Materials Project"}, "values": {"gap_slope_with_pressure_meV_per_GPa": 7.6, "gap_slope_with_log_volume_eV": -0.68, "least_direct_gap_slope_with_log_volume_eV": -0.7, "log_moment_slope_with_log_volume": 0.01, "hydrostatic_bulk_modulus_GPa": 89.6}, "ground_state": {"method": "r²SCAN", "program": "dft", "energy_above_hull_meV_per_atom": 14, "band_gap_eV": 1.64, "magnetic_order": "antiferromagnetic", "kind_of_order_is_decided_in_this_method": false}, "notes_on_the_results": {"notes": ["With 2% less and more volume (steps of 0.02 in ln V), and the shape and atoms relaxed, in the same magnetic order, the pressure changes by +1.91 and −1.68 GPa, which is a bulk modulus of 89.6 GPa. Each 1% of volume changes a by 0.31%, b by 0.34% and c by 0.40%, and the angles too.", "The r²SCAN gap changes by +15 meV when squeezed and by −13 meV when stretched, so dE/d ln V is −0.68 eV and dE/dP is 7.6 meV per GPa.", "The gap stays direct, so the least direct gap has nearly the same slope.", "The integral of the spin density's size, which is 0.08 μB per atom, changes by −0.02% when squeezed and by +0.03% when stretched, so d ln m/d ln V is 0.01.", "A slope of under 1 eV in the volume is within the method's error, so even its sign is unsure.", "The remaining notes are on the crystal's structure and ground state.", "The magnetic order is undecided, since the lowest states are too close to rank with confidence.", "The gap depends on the order: in r²SCAN and on the same k-points, another state, with a net moment of 1.0 μB per formula unit, has a gap that is 0.10 eV narrower.", "Without a U, the gap in r²SCAN of a compound with moments on an open d shell can be several times too narrow."]}, "run_times": {"this_property": ["r²SCAN relaxation in a fixed cell, 11 runs (26 atoms, 140 k-points, spin-polarised): from 1.9 min (4 steps) to 3.3 min (6 steps) on 16 vCPUs (AMD EPYC), summing to 27 min.", "r²SCAN single point with band energies, 3 runs (26 atoms, 140 k-points, bands at 84 k-points, spin-polarised): 77 s to 1.7 min each on 16 vCPUs (AMD EPYC), summing to 4.4 min.", "Together these used 8.4 vCPU-hours."]}}